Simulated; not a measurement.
{"series": "On surfaces of HfO₂ that end in a halide, a metal atom takes 4 hfac in exchange for the surface's halide", "what_changes": "the face or the site", "about": "These values are gathered from the members' own records, and the series may have further members that aren't given here. A pair of members is compared in the methods that have both. The methods disagree on it if two put it in opposite orders, each by more than any stated margin, and it's otherwise too close to tell if one is within that margin. Signs are counted likewise. A percentage is null where the mean size is within the margin. Agreement between methods doesn't show that they're right.", "quantities": [{"quantity": "the energy to take up the last ligand from its acid, in eV", "methods_and_checks": ["A model of a step in thermal atomic layer etching. Materials and reagents are varied systematically, so this pair needn't be a known or workable etch. Each value is the energy of its equation's right side less the left, so a large positive one is a very unfavourable step. What isn't in square brackets is a gas. Each gas is the one written molecule, though some would condense or form dimers, as those of Al and Ga do strongly. Plane-wave PAW DFT, with no zero-point terms. Learned potentials proposed the structures, r²SCAN+rVV10 converged them, and any other method is a single point on those. RPBE has no dispersion term, so can put a state that dispersion binds, as it does a large adsorbed molecule, far too high. This sort missed our check against the temperatures at which chlorosilanes and TiCl₄ begin to etch fluoride powders, which tests only an order. Over 17 cases, the energy of an atom's whole removal from one flat face in r²SCAN+rVV10 put 28 of 38 like pairs (74%) in the measured order, where the mark was 75% and chance gives 50%. Those cases rest on seven slabs, and no other ligand or sort of surface was tested. With two or more ligands on the atom, one search alone can miss a far lower form. "], "members": [{"member": "amorphous HfO₂ with 6.7 F per nm²", "note": "[Hf with 3 hfac] + Hhfac → [Hf with 4 hfac] + HF. It starts from a rebuilt surface, 0.21 eV below the prepared one in r²SCAN+rVV10, in which the Hf atom has 5 F and 1 O as neighbours. An O and an F beside that atom have traded sites. With 3 hfac, 1 of the surface's own O has changed site. That state's energy includes this, on which the methods can differ much. With 4 hfac, 2 of the surface's own O have changed site. That state's energy includes this, on which the methods can differ much. hfac is hexafluoroacetylacetonate. By a learned potential, the surface with 3 hfac on its Hf atom and 3 F fewer is metastable by about 0.7 eV. The whole face can rebuild to a lower form. Its own record lists a doubt.", "r²SCAN+rVV10": 0.86, "HSE06-D3(BJ)": 1.34, "rev-vdW-DF2": 1.26, "RPBE": 3.65, "ωB97M-V": 0.62}, {"member": "chlorinated monoclinic HfO₂(-111), with 9.2 Cl per nm²", "note": "[Hf with 3 hfac] + Hhfac → [Hf with 4 hfac] + HCl. It starts from a rebuilt surface, 0.76 eV below the prepared one in r²SCAN+rVV10, in which the Hf atom has already come out onto the surface, 3.2 Å from its site, and has 5 Cl and 1 O as neighbours. Some O and Cl have also changed sites. With 3 hfac, the Hf atom has moved 2.6 Å from its place in the rebuilt surface, and is already partly removed. With 4 hfac, the Hf atom has moved 4.2 Å from its place in the rebuilt surface, and is already partly removed. hfac is hexafluoroacetylacetonate. By a learned potential, the surface with 3 hfac on its Hf atom and 3 Cl fewer is metastable by about 0.2 eV. Its own record lists a doubt.", "r²SCAN+rVV10": -0.19, "HSE06-D3(BJ)": 0.23, "rev-vdW-DF2": -0.04, "RPBE": 0.62, "ωB97M-V": -0.22}, {"member": "fluorinated monoclinic HfO₂(-111), with 18.3 F per nm²", "note": "[Hf with 3 hfac] + Hhfac → [Hf with 4 hfac] + HF. It starts from a rebuilt surface, 1.19 eV below the prepared one in r²SCAN+rVV10, in which the Hf atom has already come out onto the surface, 6.3 Å from its site, and has 6 F as neighbours. An O and an F have also traded sites 8 Å from that atom, which gives 0.2 eV of that gain. With 3 hfac, 1 of the surface's own O has changed site. That state's energy includes this, on which the methods can differ much. With 3 hfac, the Hf atom has moved 6.5 Å from its place in the rebuilt surface. With 4 hfac, 1 of the surface's own O has changed site. That state's energy includes this, on which the methods can differ much. With 4 hfac, the Hf atom has moved 2.4 Å from its place in the rebuilt surface, and is already partly removed. hfac is hexafluoroacetylacetonate. The whole face can rebuild to a lower form. Its own record lists a doubt.", "r²SCAN+rVV10": 0.52, "HSE06-D3(BJ)": 0.82, "rev-vdW-DF2": 0.74, "RPBE": 2.08, "ωB97M-V": 0.53}], "agreement": {"margin": 0.03, "all methods but RPBE": {"on_each_member's_sign": {"agree": 2, "disagree": 1}, "on_each_pair's_order": {"agree": 3, "disagree": 0}}, "all methods": {"on_each_member's_sign": {"agree": 2, "disagree": 1}, "on_each_pair's_order": {"agree": 3, "disagree": 0}}, "HSE06-D3(BJ) against r²SCAN+rVV10": {"on_each_member's_sign": {"agree": 2, "disagree": 1}, "on_each_pair's_order": {"agree": 3, "disagree": 0}, "mean_difference": 0.4, "mean_absolute_difference_as_percent_of_the_mean_size": 76.4, "mean_absolute_difference_in_changes_between_members_as_percent_of_their_mean_size": 17.1}, "rev-vdW-DF2 against r²SCAN+rVV10": {"on_each_member's_sign": {"agree": 3, "disagree": 0}, "on_each_pair's_order": {"agree": 3, "disagree": 0}, "mean_difference": 0.257, "mean_absolute_difference_as_percent_of_the_mean_size": 49.0, "mean_absolute_difference_in_changes_between_members_as_percent_of_their_mean_size": 23.8}, "ωB97M-V against r²SCAN+rVV10": {"on_each_member's_sign": {"agree": 3, "disagree": 0}, "on_each_pair's_order": {"agree": 3, "disagree": 0}, "mean_difference": -0.0867, "mean_absolute_difference_as_percent_of_the_mean_size": 17.8, "mean_absolute_difference_in_changes_between_members_as_percent_of_their_mean_size": 23.8}, "RPBE against r²SCAN+rVV10": {"on_each_member's_sign": {"agree": 2, "disagree": 1}, "on_each_pair's_order": {"agree": 3, "disagree": 0}, "mean_difference": 1.72, "mean_absolute_difference_as_percent_of_the_mean_size": 328.7, "mean_absolute_difference_in_changes_between_members_as_percent_of_their_mean_size": 188.6}}}, {"quantity": "the energy for the atom to leave with its ligands, in eV", "methods_and_checks": ["A model of a step in thermal atomic layer etching. Materials and reagents are varied systematically, so this pair needn't be a known or workable etch. Each value is the energy of its equation's right side less the left, so a large positive one is a very unfavourable step. What isn't in square brackets is a gas. Each gas is the one written molecule, though some would condense or form dimers, as those of Al and Ga do strongly. Plane-wave PAW DFT, with no zero-point terms. Learned potentials proposed the structures, r²SCAN+rVV10 converged them, and any other method is a single point on those. RPBE has no dispersion term, so can put a state that dispersion binds, as it does a large adsorbed molecule, far too high. This sort missed our check against the temperatures at which chlorosilanes and TiCl₄ begin to etch fluoride powders, which tests only an order. Over 17 cases, the energy of an atom's whole removal from one flat face in r²SCAN+rVV10 put 28 of 38 like pairs (74%) in the measured order, where the mark was 75% and chance gives 50%. Those cases rest on seven slabs, and no other ligand or sort of surface was tested. With two or more ligands on the atom, one search alone can miss a far lower form. "], "members": [{"member": "amorphous HfO₂ with 6.7 F per nm²", "note": "[Hf with 4 hfac] → [vacancy] + Hf(hfac)₄. It starts from a rebuilt surface, 0.21 eV below the prepared one in r²SCAN+rVV10, in which the Hf atom has 5 F and 1 O as neighbours. An O and an F beside that atom have traded sites. With 4 hfac, 2 of the surface's own O have changed site. That state's energy includes this, on which the methods can differ much. Around the vacancy, 1 of the surface's own O has changed site. That state's energy includes this, on which the methods can differ much. By a learned potential, the surface with 4 hfac on its Hf atom and 4 F fewer is metastable by about 0.5 eV. The whole face can rebuild to a lower form. Its own record lists a doubt.", "r²SCAN+rVV10": 3.53, "HSE06-D3(BJ)": 2.68, "rev-vdW-DF2": 1.99, "RPBE": -3.55, "ωB97M-V": 3.85}, {"member": "chlorinated monoclinic HfO₂(-111), with 9.2 Cl per nm²", "note": "[Hf with 4 hfac] → [vacancy] + Hf(hfac)₄. It starts from a rebuilt surface, 0.76 eV below the prepared one in r²SCAN+rVV10, in which the Hf atom has already come out onto the surface, 3.2 Å from its site, and has 5 Cl and 1 O as neighbours. Some O and Cl have also changed sites. With 4 hfac, the Hf atom has moved 4.2 Å from its place in the rebuilt surface, and is already partly removed. Around the vacancy, 1 of the surface's own O has changed site. That state's energy includes this, on which the methods can differ much. Its own record lists a doubt.", "r²SCAN+rVV10": 1.85, "HSE06-D3(BJ)": 1.54, "rev-vdW-DF2": 1.29, "RPBE": -1.41, "ωB97M-V": 2.0}, {"member": "fluorinated monoclinic HfO₂(-111), with 18.3 F per nm²", "note": "[Hf with 4 hfac] → [vacancy] + Hf(hfac)₄. It starts from a rebuilt surface, 1.19 eV below the prepared one in r²SCAN+rVV10, in which the Hf atom has already come out onto the surface, 6.3 Å from its site, and has 6 F as neighbours. An O and an F have also traded sites 8 Å from that atom, which gives 0.2 eV of that gain. With 4 hfac, 1 of the surface's own O has changed site. That state's energy includes this, on which the methods can differ much. With 4 hfac, the Hf atom has moved 2.4 Å from its place in the rebuilt surface, and is already partly removed. The whole face can rebuild to a lower form. Its own record lists a doubt.", "r²SCAN+rVV10": 2.8, "HSE06-D3(BJ)": 2.11, "rev-vdW-DF2": 1.58, "RPBE": -2.66, "ωB97M-V": 2.82}], "agreement": {"margin": 0.03, "all methods but RPBE": {"on_each_member's_sign": {"agree": 3, "disagree": 0}, "on_each_pair's_order": {"agree": 3, "disagree": 0}}, "all methods": {"on_each_member's_sign": {"agree": 0, "disagree": 3}, "on_each_pair's_order": {"agree": 0, "disagree": 3}}, "HSE06-D3(BJ) against r²SCAN+rVV10": {"on_each_member's_sign": {"agree": 3, "disagree": 0}, "on_each_pair's_order": {"agree": 3, "disagree": 0}, "mean_difference": -0.617, "mean_absolute_difference_as_percent_of_the_mean_size": 22.6, "mean_absolute_difference_in_changes_between_members_as_percent_of_their_mean_size": 32.1}, "rev-vdW-DF2 against r²SCAN+rVV10": {"on_each_member's_sign": {"agree": 3, "disagree": 0}, "on_each_pair's_order": {"agree": 3, "disagree": 0}, "mean_difference": -1.11, "mean_absolute_difference_as_percent_of_the_mean_size": 40.6, "mean_absolute_difference_in_changes_between_members_as_percent_of_their_mean_size": 58.3}, "ωB97M-V against r²SCAN+rVV10": {"on_each_member's_sign": {"agree": 3, "disagree": 0}, "on_each_pair's_order": {"agree": 3, "disagree": 0}, "mean_difference": 0.163, "mean_absolute_difference_as_percent_of_the_mean_size": 6.0, "mean_absolute_difference_in_changes_between_members_as_percent_of_their_mean_size": 17.9}, "RPBE against r²SCAN+rVV10": {"on_each_member's_sign": {"agree": 0, "disagree": 3}, "on_each_pair's_order": {"agree": 0, "disagree": 3}, "mean_difference": -5.27, "mean_absolute_difference_as_percent_of_the_mean_size": 193.2, "mean_absolute_difference_in_changes_between_members_as_percent_of_their_mean_size": 227.4}}}, {"quantity": "the energy of the whole removal from this site, in eV", "methods_and_checks": ["A model of a step in thermal atomic layer etching. Materials and reagents are varied systematically, so this pair needn't be a known or workable etch. Each value is the energy of its equation's right side less the left, so a large positive one is a very unfavourable step. What isn't in square brackets is a gas. Each gas is the one written molecule, though some would condense or form dimers, as those of Al and Ga do strongly. Plane-wave PAW DFT, with no zero-point terms. Learned potentials proposed the structures, r²SCAN+rVV10 converged them, and any other method is a single point on those. RPBE has no dispersion term, so can put a state that dispersion binds, as it does a large adsorbed molecule, far too high. This sort missed our check against the temperatures at which chlorosilanes and TiCl₄ begin to etch fluoride powders, which tests only an order. Over 17 cases, the energy of an atom's whole removal from one flat face in r²SCAN+rVV10 put 28 of 38 like pairs (74%) in the measured order, where the mark was 75% and chance gives 50%. Those cases rest on seven slabs, and no other ligand or sort of surface was tested. With two or more ligands on the atom, one search alone can miss a far lower form. "], "members": [{"member": "amorphous HfO₂ with 6.7 F per nm²", "note": "[surface] + 4 Hhfac → [vacancy] + Hf(hfac)₄ + 4 HF. It starts from a rebuilt surface, 0.21 eV below the prepared one in r²SCAN+rVV10, in which the Hf atom has 5 F and 1 O as neighbours. An O and an F beside that atom have traded sites. Around the vacancy, 1 of the surface's own O has changed site. That state's energy includes this, on which the methods can differ much. The whole face can rebuild to a lower form. Its own record lists a doubt.", "r²SCAN+rVV10": 3.8, "HSE06-D3(BJ)": 3.74, "rev-vdW-DF2": 3.34, "RPBE": 3.28, "ωB97M-V": 3.69}, {"member": "chlorinated monoclinic HfO₂(-111), with 9.2 Cl per nm²", "note": "[surface] + 4 Hhfac → [vacancy] + Hf(hfac)₄ + 4 HCl. It starts from a rebuilt surface, 0.76 eV below the prepared one in r²SCAN+rVV10, in which the Hf atom has already come out onto the surface, 3.2 Å from its site, and has 5 Cl and 1 O as neighbours. Some O and Cl have also changed sites. Around the vacancy, 1 of the surface's own O has changed site. That state's energy includes this, on which the methods can differ much. Its own record lists a doubt.", "r²SCAN+rVV10": 0.78, "HSE06-D3(BJ)": 1.51, "rev-vdW-DF2": 0.71, "ωB97M-V": 0.78}, {"member": "fluorinated monoclinic HfO₂(-111), with 18.3 F per nm²", "note": "[surface] + 4 Hhfac → [vacancy] + Hf(hfac)₄ + 4 HF. It starts from a rebuilt surface, 1.19 eV below the prepared one in r²SCAN+rVV10, in which the Hf atom has already come out onto the surface, 6.3 Å from its site, and has 6 F as neighbours. An O and an F have also traded sites 8 Å from that atom, which gives 0.2 eV of that gain. The whole face can rebuild to a lower form. Its own record lists a doubt.", "r²SCAN+rVV10": 2.05, "HSE06-D3(BJ)": 2.06, "rev-vdW-DF2": 1.89, "RPBE": 2.33, "ωB97M-V": 1.89}]}]}